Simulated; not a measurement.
{"formula": "Ge2SbO6", "space_group": "C2/c", "property": "Bader charges", "method": {"name": "r²SCAN, with Bader's analysis of the density", "program": "our DFT code", "known_error": "In our tests on over 100 crystals, our DFT code's and VASP's mean charges of an element differed by 0.01 e in the median, and by about 0.3 e at most, in perchlorates, where our DFT code's match a calculation with all the electrons."}, "notes": ["A Bader charge is not an oxidation state: in a salt it's usually smaller, and in an alloy it also counts how the atoms share the space.", "Our own script averages the atoms' charges, and gives any maximum of the density on a bond between two like atoms of a non-metal or metalloid to those atoms.", "Electrons between the atoms, as in an electride, count as an atom's unless the density has a maximum there.", "The values leave out spin–orbit coupling."], "caution": "The crystal's structure or ground state is in some doubt; see the notes after the results.", "structure": {"cell": {"a": 10.108, "b": 9.346, "c": 5.695, "beta": 110.37}, "sites": [["Ge", "8f", 0.1947, 0.082, 0.2391], ["Sb", "4e", 0, 0.3871, 0.25], ["O", "8f", 0.1163, 0.4355, 0.6342], ["O", "8f", 0.1296, 0.0203, 0.4677], ["O", "8f", 0.1444, 0.2602, 0.1864]], "relaxed_in": "r²SCAN", "starting_structure": "a calculated one from the Materials Project"}, "values": {"mean_charges_e": {"Ge": 2.51, "Sb": 2.56, "O": -1.26}, "mean_basin_volumes_Å3": {"Ge": 7.8, "Sb": 12.5, "O": 15.9}}, "ground_state": {"method": "r²SCAN", "program": "our DFT code", "energy_above_hull_meV_per_atom": 177, "magnetic_order": "none"}, "notes_on_the_results": {"notes": ["The remaining notes are on the crystal's structure and ground state.", "By the formula's charges, its Sb has a partly filled s shell, so in the real crystal those ions may split into two valences and open a gap. In our tests BaBiO₃, SrBiO₃ and BiO₂ were metals with one Bi site, but had gaps in lower forms with two."]}, "run_times": {"this_property": ["Our DFT code, r²SCAN single point with Bader charges (18 atoms, 405 k-points): 22 s on 16 vCPUs (AMD EPYC)."]}}